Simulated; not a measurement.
{"formula": "Cr2NiIr2", "space_group": "C2/m", "property": "magnetic ordering temperature, exchange couplings and magnons", "method": {"name": "r²SCAN linear response, with a classical Monte Carlo", "program": "The DFT code and UppASD 6.0.2"}, "notes": ["The spins are turned slightly, with all the electrons free to relax, and the energy is mapped on E = −Σ J e·e over pairs of unit vectors, so a positive J favours parallel spins.", "The Curie–Weiss temperature is much rougher than an ordering temperature, and can have the wrong sign where couplings compete.", "A coupling's neighbours are the number of such pairs that an atom of its first site has, on average.", "The values leave out spin–orbit coupling.", "The remaining notes are on the crystal's structure and ground state.", "r²SCAN puts the magnetic metals Cr, Fe and Co too low in energy beside many of their compounds, so one that has been made can seem unstable, most of all where that element is among its competing phases.", "r²SCAN can give a metal moments that are too large, or that the real one lacks, and can choose the wrong order."], "caution": "Some of these results are doubtful; see the notes after them.", "values": {"neel_temperature_K": 423, "mean_field_temperature_K": 602, "curie_weiss_temperature_K": -910, "model_keeps_the_order": true, "magnon_bandwidth_meV": 224, "fastest_magnon_speed_km_per_s": 96, "slowest_magnon_speed_km_per_s": 67, "mean_spins_with_what_they_induce_μB": {"Cr": 1.81}, "chief_couplings": [{"pair": "Cr–Cr", "distance_Å": 2.65, "neighbours": 1, "spins": "opposed", "J_meV": -32.7}, {"pair": "Cr–Cr", "distance_Å": 2.67, "neighbours": 2, "spins": "opposed", "J_meV": -37.4}, {"pair": "Cr–Cr", "distance_Å": 3.66, "neighbours": 1, "spins": "opposed", "J_meV": -3.4}, {"pair": "Cr–Cr", "distance_Å": 3.72, "neighbours": 2, "spins": "parallel", "J_meV": -3.0}, {"pair": "Cr–Cr", "distance_Å": 4.5, "neighbours": 2, "spins": "opposed", "J_meV": -16.7}, {"pair": "Cr–Cr", "distance_Å": 4.52, "neighbours": 4, "spins": "parallel", "J_meV": -10.8}, {"pair": "Cr–Cr", "distance_Å": 4.56, "neighbours": 2, "spins": "opposed", "J_meV": -25.4}, {"pair": "Cr–Cr", "distance_Å": 4.62, "neighbours": 4, "spins": "parallel", "J_meV": -5.4}, {"pair": "Cr–Cr", "distance_Å": 5.22, "neighbours": 2, "spins": "opposed", "J_meV": 10.4}]}, "structure": {"cell": {"a": 8.244, "b": 3.72, "c": 5.898, "beta": 134.22}, "sites": [["Cr", "4i", 0.4074, 0, 0.6139], ["Ni", "2a", 0, 0, 0], ["Ir", "4i", 0.2039, 0, 0.7974]], "relaxed_in": "r²SCAN", "starting_structure": "a calculated one from the Alexandria database"}, "ground_state": {"method": "r²SCAN", "program": "dft", "energy_above_hull_meV_per_atom": 107, "magnetic_order": "antiferromagnetic"}, "notes_on_the_results": {"notes": ["In this calculation it is a metal.", "All of one atom's couplings add up to: Cr +156 meV. In such a sum each counts as positive where it favours this order. The model fades them out between 12 and 24 Å, and each sum is of the faded ones, though the chief couplings are given whole. In the model, parallel spins lie 195 meV per spin above this order, with the structure held.", "In the model this order is stable against every small turn, so no spiral, canting or other order lies lower.", "Couplings that oppose this order cancel 53% of those that favour it. The Monte Carlo's figure is sensitive to errors in that share.", "The magnons are from linear spin-wave theory without anisotropy. The higher magnons would be broadened by the electrons' spin flips.", "The response is on a k-mesh of 1,617 points, with a smearing of 0.1 eV.", "A metal's distant couplings converge slowly. In our test on 142 metals of up to 16 atoms, by the force theorem, a k-mesh 1.5 times as fine, with the couplings faded out by 36 Å, changed the mean-field temperature by a median 1%. It changed those stiffnesses and magnon speeds that we would give as values by a median 3%, and one in ten by over 14%, and it reversed the order's stability against small turns in 9 of the metals."]}, "run_times": {"this_property": ["r²SCAN single point (5 atoms, 245 k-points, spin-polarised, light settings): 16 s on 4 vCPUs (Intel Xeon).", "r²SCAN single point with exchange couplings (5 atoms, 1,617 k-points, spin-polarised): 22 min on 16 vCPUs (Intel Xeon).", "UppASD, classical Heisenberg Monte Carlo temperature scan with the model's ground state and spin waves (2 spins and 1,790 couplings per cell, supercells of some thousands of spins): 5.5 min on 4 vCPUs (AMD EPYC).", "Together these used 6.3 vCPU-hours."]}}